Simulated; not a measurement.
{"material": "amorphous Al₅₇Si₂₃K₂₀ oxide", "family": "silicate glasses and oxynitrides", "design": {"base": "Al", "second": "K", "second_percent": 20, "third": "Si", "third_percent": 23, "fourth": null, "fourth_percent": 0, "nitrogen": 0}, "nominal_atomic_percent": {"Al": 23.6, "K": 8.28, "O": 58.59, "Si": 9.52}, "method": "One cell of this glass, which learned potentials quenched from the melt and DFT then relaxed. One cell's values scatter about the glass's. Springs kept the hot anions from pairing. So fast a quench leaves more disorder than a real glass has, and the composition may really crystallise or unmix. VASP then calculated the cells in r²SCAN+rVV10 at one k-point, without spin. A cell counts as relaxed if no force is over 0.15 eV/Å. A learned potential proposes how the ions follow a strain or a field, and directions in which it slides are pinned. That can leave one cell's modulus a fifth too high. The moduli are Voigt's averages, an upper bound. Neighbours are counted within 1.32 times the cation's usual distance to its three nearest anions, and their means are over the cations. The mean bond length averages each kind of bond's median. The formation energy is from the elements' crystals and molecules, whose runs had their own cutoff and k-meshes, with no correction. The electrons' responses are plain r²SCAN's. The spectrum is of independent electrons on a finer mesh, with the empty bands raised by HSE06's shift. Tauc's line is fitted where α is 30,000 to 200,000 per cm, and no gap is given where it ends well below the cells' lowest transitions. The index is at 633 nm, from ε∞ in a finite field, with that spectrum's dispersion.", "check_against_measurements": {"summary": "Against measurements on dense films and bulk glasses of oxides and oxynitrides, this method's mean error, and its root-mean-square error in a change, were: density 1% low and 5% (45 cases); Young's modulus 18% low and 21% (29 cases); index 1% high and 3% (34 cases); dielectric constant κ 3% low and 37% (76 cases); Tauc gap 13% low and 23% (31 cases, and 1 with no value). Over amorphous materials of all sorts, they were 1% high and 2% for 50 bond lengths, and 1% high and 13% for 53 coordination numbers. No formation energy or thermal conductivity was compared.", "properties": {"density": {"bar": "met", "least_change_taken_as_resolved": "12%"}, "Young's modulus": {"bar": "missed, with an error in a change of 21% (23% among films), against a bar of 11% and 64% for predicting no change", "least_change_taken_as_resolved": "26%"}, "refractive index": {"bar": "missed, with an error in a change of 4.1% among films, against a bar of 3.5% and 19% for predicting no change", "least_change_taken_as_resolved": "7%"}, "dielectric constant κ": {"bar": "missed, with an error in a change of 37% (45% among films), against a bar of 15% and 90% for predicting no change", "least_change_taken_as_resolved": "45%"}, "Tauc gap": {"bar": "missed, with an error in a change of 23%, against a bar of 9% and 39% for predicting no change", "least_change_taken_as_resolved": "26%"}, "mean bond length": {"bar": "missed, with an error in a change of 2.7% among films, against a bar of 2% and 22% for predicting no change", "least_change_taken_as_resolved": "4%"}, "mean coordination number": {"bar": "missed, with an error in a change of 13% (15% among films), against a bar of 10% and 69% for predicting no change", "least_change_taken_as_resolved": "17%"}}}, "atoms_in_the_cell": {"Al": 24, "K": 8, "O": 60, "Si": 10}, "density_g_per_cm3": 2.459, "youngs_modulus_gpa": 55.789, "mean_coordination": 4.881, "mean_bond_length_angstrom": 2.131, "formation_energy_ev_per_atom": -3.016, "static_dielectric_constant": 7.19, "refractive_index": 1.525, "tauc_gap_ev": 5.64, "bulk_modulus_gpa": 36.417, "shear_modulus_gpa": 22.411, "electronic_dielectric_constant": 2.293, "hse06_gap_between_levels_at_gamma_ev": 5.198, "failures": [], "structure_from_the_learned_potential": {"cubic_cell_side_angstrom": 11.457, "positions_angstrom": {"Al": [[3.135, 9.932, 1.475], [0.625, 8.343, 5.605], [1.152, 5.881, 10.67], [6.042, 3.416, 10.329], [9.165, 8.669, 4.863], [1.722, 11.024, 4.323], [6.358, 2.62, 7.518], [8.604, 3.449, 9.485], [5.924, 0.667, 4.773], [0.794, 5.214, 5.22], [10.176, 6.36, 6.724], [1.845, 5.608, 7.979], [7.306, 6.55, 5.601], [3.343, 1.311, 2.732], [2.319, 7.9, 3.763], [5.894, 11.319, 1.802], [2.491, 10.135, 7.401], [0.419, 5.224, 2.118], [10.209, 0.797, 9.92], [9.741, 1.827, 7.298], [7.395, 6.066, 8.62], [0.472, 8.212, 8.662], [11.226, 3.671, 8.996], [3.796, 3.817, 1.417]], "K": [[9.99, 8.995, 0.891], [3.167, 2.341, 7.269], [4.004, 0.934, 10.618], [7.693, 10.429, 7.226], [0.086, 2.082, 1.256], [5.984, 8.231, 3.168], [6.248, 3.789, 4.148], [4.141, 7.982, 9.611]], "O": [[10.959, 6.652, 10.821], [5.576, 6.25, 5.612], [4.822, 10.106, 1.286], [5.719, 4.147, 6.95], [11.123, 2.87, 7.512], [0.395, 5.601, 6.951], [0.288, 0.081, 5.077], [10.422, 7.98, 5.936], [5.014, 3.73, 0.185], [3.14, 8.236, 2.114], [7.435, 1.246, 4.131], [2.386, 6.975, 11.35], [0.986, 4.19, 3.478], [2.554, 11.085, 2.721], [5.469, 2.391, 9.03], [9.89, 0.484, 3.211], [3.482, 5.555, 7.428], [4.079, 9.363, 7.237], [9.559, 7.716, 3.422], [8.95, 0.312, 11.059], [8.366, 6.066, 7.035], [2.255, 10.943, 8.907], [3.741, 5.597, 1.706], [10.44, 7.284, 8.359], [8.322, 1.788, 1.693], [5.028, 0.84, 3.128], [1.404, 6.696, 2.458], [8.345, 6.971, 9.821], [5.771, 1.528, 6.268], [2.221, 1.715, 4.085], [10.165, 5.38, 2.382], [0.296, 9.401, 9.882], [7.164, 4.568, 9.489], [7.491, 10.808, 2.399], [10.438, 5.582, 4.98], [1.198, 9.249, 4.19], [9.818, 0.391, 8.304], [6.326, 0.725, 0.348], [5.537, 10.443, 5.153], [2.125, 4.02, 5.567], [7.651, 2.649, 10.793], [7.992, 5.744, 4.147], [2.876, 10.82, 5.73], [1.153, 8.989, 7.174], [3.763, 8.526, 4.64], [1.51, 6.885, 5.026], [1.641, 6.989, 9.026], [9.829, 4.881, 9.187], [1.267, 4.537, 9.342], [9.575, 1.448, 5.648], [3.704, 3.547, 3.29], [1.024, 4.726, 0.594], [2.281, 10.258, 11.454], [8.179, 2.64, 7.906], [5.797, 6.55, 8.177], [3.016, 2.189, 1.27], [7.608, 8.234, 5.432], [0.352, 0.436, 10.581], [10.195, 2.614, 10.029], [9.355, 10.34, 5.114]], "Si": [[4.21, 9.694, 5.636], [9.86, 6.475, 9.684], [7.826, 1.291, 0.216], [5.051, 5.616, 7.03], [2.306, 3.359, 4.111], [1.289, 10.628, 10.228], [9.512, 6.088, 3.667], [8.298, 0.688, 2.906], [2.707, 6.764, 1.423], [10.183, 0.237, 4.832]]}}, "structure_relaxed_by_dft": {"cubic_cell_side_angstrom": 11.413, "positions_angstrom": {"Al": [[3.133, 9.883, 1.476], [0.61, 8.328, 5.576], [1.149, 5.876, 10.62], [6.021, 3.399, 10.296], [9.115, 8.651, 4.834], [1.729, 11.012, 4.315], [6.332, 2.612, 7.485], [8.57, 3.445, 9.45], [5.91, 0.655, 4.751], [0.779, 5.195, 5.205], [10.12, 6.342, 6.697], [1.828, 5.595, 7.945], [7.255, 6.527, 5.569], [3.341, 1.31, 2.723], [2.308, 7.869, 3.754], [5.887, 11.256, 1.793], [2.492, 10.093, 7.371], [0.403, 5.202, 2.1], [10.183, 0.791, 9.874], [9.711, 1.828, 7.264], [7.351, 6.05, 8.579], [0.452, 8.201, 8.624], [11.191, 3.66, 8.963], [3.774, 3.792, 1.42]], "K": [[9.967, 8.973, 0.906], [3.12, 2.295, 7.266], [3.976, 0.942, 10.568], [7.654, 10.376, 7.233], [0.095, 2.063, 1.267], [5.952, 8.133, 3.119], [6.257, 3.744, 4.098], [4.135, 7.962, 9.589]], "O": [[10.909, 6.641, 10.794], [5.526, 6.225, 5.554], [4.819, 10.044, 1.275], [5.705, 4.143, 6.923], [11.11, 2.848, 7.484], [0.372, 5.581, 6.933], [0.299, 0.078, 5.111], [10.367, 7.958, 5.909], [5.008, 3.712, 0.209], [3.126, 8.197, 2.111], [7.423, 1.23, 4.117], [2.398, 6.944, 11.301], [0.989, 4.174, 3.456], [2.563, 11.041, 2.713], [5.451, 2.379, 8.996], [9.889, 0.478, 3.197], [3.454, 5.542, 7.389], [4.079, 9.311, 7.219], [9.516, 7.696, 3.394], [8.926, 0.298, 11.006], [8.319, 6.041, 7.0], [2.256, 10.901, 8.877], [3.713, 5.557, 1.739], [10.381, 7.272, 8.326], [8.312, 1.785, 1.685], [5.025, 0.829, 3.111], [1.373, 6.679, 2.442], [8.29, 6.957, 9.788], [5.742, 1.528, 6.234], [2.201, 1.678, 4.083], [10.107, 5.341, 2.357], [0.27, 9.379, 9.853], [7.128, 4.56, 9.461], [7.491, 10.754, 2.374], [10.385, 5.56, 4.952], [1.199, 9.232, 4.172], [9.79, 0.385, 8.256], [6.306, 0.716, 0.344], [5.54, 10.39, 5.126], [2.103, 3.995, 5.561], [7.627, 2.64, 10.751], [7.938, 5.729, 4.117], [2.888, 10.78, 5.712], [1.148, 8.961, 7.145], [3.756, 8.478, 4.621], [1.492, 6.862, 5.01], [1.611, 6.972, 8.995], [9.789, 4.87, 9.155], [1.272, 4.522, 9.308], [9.547, 1.485, 5.609], [3.695, 3.479, 3.287], [1.03, 4.714, 0.582], [2.268, 10.203, 0.008], [8.151, 2.638, 7.869], [5.768, 6.553, 8.118], [2.979, 2.178, 1.261], [7.561, 8.207, 5.401], [0.371, 0.462, 10.542], [10.154, 2.605, 9.987], [9.308, 10.319, 5.1]], "Si": [[4.215, 9.641, 5.617], [9.808, 6.464, 9.655], [7.808, 1.282, 0.212], [5.019, 5.606, 6.982], [2.287, 3.328, 4.109], [1.285, 10.592, 10.195], [9.459, 6.064, 3.638], [8.294, 0.68, 2.895], [2.692, 6.729, 1.423], [10.158, 0.249, 4.829]]}}, "run_times": ["melt and quench on the learned potential PET-MAD-S 1.6 (with VASP's single points, to correct its pressure), 6 runs (98 to 102 atoms): 5,362 to 9,650 s each on 4 vCPUs (AMD EPYC).", "r²SCAN+rVV10 relaxation in VASP, 6 runs (98 to 102 atoms): 242 to 1,609 s each on 16 vCPUs (AMD EPYC, Intel Xeon).", "r²SCAN response to a field in VASP, 4 runs (98 to 102 atoms): 789 to 2,060 s each on 16 vCPUs (AMD EPYC, Intel Xeon).", "r²SCAN response to a field in VASP (again, by damped steps, as the Born charges had missed their sum rule), 4 runs (98 to 102 atoms): 2,034 to 3,134 s each on 16 vCPUs (AMD EPYC).", "r²SCAN+rVV10 force constants in VASP, 4 runs (98 to 102 atoms): 475 to 953 s each on 16 vCPUs (AMD EPYC).", "r²SCAN+rVV10 elastic constants in VASP, 6 runs (98 to 102 atoms): 712 to 1,847 s each on 16 vCPUs (AMD EPYC, Intel Xeon).", "HSE06 levels in VASP, 4 runs (98 to 102 atoms): 127 to 228 s each on 16 vCPUs (AMD EPYC).", "r²SCAN optical spectrum in VASP, 4 runs (98 to 102 atoms): 516 to 1,000 s each on 16 vCPUs (AMD EPYC, Intel Xeon)."]}